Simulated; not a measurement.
{"formula": "MgP2", "space_group": "P4_32_12", "property": "refractive index and optical absorption", "method": {"name": "r²SCAN by independent particles, moved to HSE06's gap, without excitons, local fields, phonons or spin–orbit coupling", "program": "dft", "known_error": "In our tests on 54 crystals with direct gaps over 1.2 eV, it missed the refractive index measured below the gap by 3% on average, while Abbe numbers were about a quarter too high, and absorption near the edge was often only half the measured."}, "notes": ["The onsets share the error of HSE06's gap. In our tests on 150 semiconductors to which it gave 1 to 4 eV, HSE06 missed the measured gap by 0.3 eV on average, and was up to about 1 eV too narrow in ionic ones.", "Coordinates of k are in the reciprocal axes of the conventional cell.", "The remaining notes are on the crystal's structure and ground state.", "The gap in r²SCAN is typically 20 to 30% too narrow, by our tests."], "structure": {"cell": {"a": 5.31, "c": 19.639}, "sites": [["Mg", "8b", 0.1256, 0.3535, 0.1991], ["P", "8b", 0.0191, 0.0225, 0.6272], ["P", "8b", 0.196, 0.7199, 0.436]], "relaxed_in": "r²SCAN", "starting_structure": "a guess, made by putting other elements into another crystal's structure, and relaxing or resizing it with learned potentials"}, "values": {"refractive_index_at_long_wavelengths": 2.62, "electronic_permittivity": 6.86, "refractive_index_at_589_nm": 2.91, "refractive_index_at_589_nm_by_polarisation": {"across c": 2.97, "along c": 2.77}, "birefringence_at_long_wavelengths": 0.116, "birefringence_at_589_nm": 0.206, "abbe_number": null, "onset_of_direct_absorption_at_1_per_μm_eV": 2.34, "onset_above_band_gap_eV": 0.19, "onset_of_direct_absorption_at_10_per_μm_eV": 3.06, "direct_absorption_at_589_nm_per_μm": 0, "efficiency_of_an_ideal_solar_cell_0.5_μm_thick_by_direct_absorption_percent": 14.9}, "ground_state": {"method": "r²SCAN", "program": "dft", "energy_above_hull_meV_per_atom": 60, "magnetic_order": "none"}, "notes_on_the_results": {"notes": ["Every transition is moved up by 0.51 eV, which makes the least direct gap 2.23 eV, as in HSE06. The band gap in HSE06 is 2.15 eV, and without phonons nothing is absorbed between the two.", "The transition across r²SCAN's least direct gap, at a point near k = (0.07, 0.05, 0), is weak: its Kane energy 2|p|²/m is 0.07 eV, as a mean over polarisations (0.10 across c and 0.00 along c). The first transition at that point whose mean Kane energy is 1 eV or more lies 1.29 eV higher.", "Some polarisation reaches 1 per μm at 2.32 eV, and at 2.55 eV all of them do, a spread of 0.22 eV. By axis, it is first reached at 2.32 eV across c and 2.55 eV along c.", "Up to 9 eV, the mean ε₂, smoothed, has a peak of 11 at 4.8 eV.", "The mean index rises by 0.2731 from 656 to 486 nm, for an Abbe number of 7.0, which doesn't count, since the crystal absorbs at or near those wavelengths.", "Sunlight (AM1.5G) offers 11.5 mA/cm² above the band gap of 2.15 eV, of which a film 500 nm thick on a mirror, with no reflection at its front, absorbs 8.8 by direct transitions. With only the radiative loss of a perfect absorber with that gap, a film's efficiency would be 14.9%."]}, "run_times": {"this_property": ["HSE06 single point with band energies (24 atoms, 18 k-points, bands at 3 k-points): 46 s on 16 vCPUs (AMD EPYC).", "r²SCAN single point with independent-particle optics, 2 runs (24 atoms, 32 k-points): 19 s (1 k-point for the optics, 41 empty bands) and 5.8 min (103 empty bands) on 4 vCPUs (AMD EPYC).", "Together these used 37 vCPU-minutes."]}}